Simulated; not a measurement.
{"formula": "SnS", "space_group": "Cmc2_1", "property": "orbital make-up of the electronic states", "method": {"name": "r²SCAN+rVV10, with Löwdin's projections of the states", "program": "our DFT code", "known_error": "In our tests on 61 crystals, our DFT code and VASP agreed within 0.05 eV on a centre and 1 point on a share nine times in ten, but another choice of orbitals often changes a share by 10 to 60% of itself, and typically moves a centre by 0.1 eV, or by 0.3 for an early metal's d and 0.7 for a metal's p."}, "notes": ["Our DFT code projects the states on free atoms' orbitals, made orthogonal by Löwdin's method, and our own script averages over energy, so counts and shares are approximate.", "A shell's centre is the mean energy of the middle 80% of its filled states, over all its element's atoms, and its marks are the means around their 10% and 90% points. Its count includes its share of the bonds, so a formally empty shell has one too.", "Energies are from the valence-band top, and states are counted down to −17 eV. A shell may have gaps between its marks, so its centre is a mean and needn't be a level. Weight in a distant band can pull a mark far out, and the centre too.", "The shares of the highest filled and the lowest empty state are means over any states that are degenerate with them. Those within 0.3 eV can differ, since a flatter band nearby can outweigh that state.", "The rest of the states lies in shells that aren't named, such as most elements' outer s, or in no orbital, as between the atoms.", "These states are calculated without spin–orbit coupling, which would split Sn 5p.", "The remaining notes are on the crystal's structure and ground state.", "A real form can lie above another if it is made at high pressure or temperature. DFT can also misrank two forms, as r²SCAN puts rutile above anatase, and hcp Co above bcc."], "caution": "The crystal's structure or ground state is in some doubt; see the notes after the results.", "values": {"filled_shells": {"Sn 5s": {"electrons_per_atom": 1.8, "centre_eV": -5.58, "lower_mark_eV": -9.6, "upper_mark_eV": -0.8}, "Sn 5p": {"electrons_per_atom": 1.8, "centre_eV": null, "lower_mark_eV": null, "upper_mark_eV": -1.0}, "S 3p": {"electrons_per_atom": 4.6, "centre_eV": -3.08, "lower_mark_eV": -6.5, "upper_mark_eV": -1.0}}, "shares_within_0.3_eV_of_the_valence_band_top_percent": {"S 3p": 52, "Sn 5s": 32, "Sn 5p": 14, "the rest": 3}, "shares_within_0.3_eV_of_the_conduction_band_bottom_percent": {"Sn 5p": 60, "Sn 5s": 17, "S 3p": 14, "the rest": 9}, "shares_of_the_highest_filled_state_percent": {"S 3p": 55, "Sn 5s": 34, "Sn 5p": 9, "the rest": 3}, "shares_of_the_lowest_empty_state_percent": {"Sn 5p": 59, "Sn 5s": 19, "S 3p": 13, "the rest": 8}}, "structure": {"cell": {"a": 3.977, "b": 11.472, "c": 4.328}, "sites": [["Sn", "4a", 0, 0.1212, 0], ["S", "4a", 0, 0.3451, 0.103]], "relaxed_in": "r²SCAN+rVV10", "starting_structure": "a calculated one from the Alexandria database"}, "ground_state": {"method": "r²SCAN+rVV10", "program": "our DFT code", "energy_above_hull_meV_per_atom": 7, "magnetic_order": "none"}, "notes_on_the_results": {"notes": ["Part of Sn 5p lies far down, among the s bands, which pull its lower mark down to −12.8 eV, and can pull its centre too, which comes out at −4.25 eV, so neither is given as a value.", "The remaining notes are on the crystal's structure and ground state.", "The crystal lies 7 meV per atom above another structure of this formula, a measured one (COD 8104281) in space group Pnma.", "At its size, the gap in r²SCAN+rVV10 is typically 20 to 40% too narrow, by our tests, and can be under half the real one."]}, "run_times": {"this_property": ["Our DFT code, r²SCAN+rVV10 single point with density of states (4 atoms, 294 k-points, 2,925-point k-mesh for the density of states): 19 s on 16 vCPUs (AMD EPYC)."]}}